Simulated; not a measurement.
{"title": "Next cycle's ligand exchange, on α-cristobalite SiO₂(101) with 4.9 single silanols per nm²: first MgCp₂ binds at O–H and loses Cp as CpH; then H₂O replaces the grafted group's Cp with OH, releasing CpH; and in this step InMe₃ binds at the grafted group's O–H and loses Me as CH₄", "sort": "next cycle's ligand exchange", "process": "Steps of this sort occur in a precursor's half-cycle of atomic layer deposition. These molecules and this surface are one of many combinations that were calculated for comparison, and need not be a working process.", "equation": "Mg–O–H* + InMe₃ → Mg–O–InMe₂* + CH₄", "notation": "A star marks what is bound to the surface. The atoms before a grafted atom count the surface's hydrogens that its ligands have taken, and it may be bonded to more. Cp is cyclopentadienyl and Me is methyl.", "surface": "α-cristobalite SiO₂(101) with 4.9 single silanols per nm², carrying the product of O–H* + MgCp₂ → O–Mg(C₅H₅)* + CpH, and then of O–Mg(C₅H₅)* + H₂O → O–Mg(OH)* + CpH. As first prepared, its Mg atom was bonded to two O and one OH of the face's own", "molecules": ["MgCp₂, bis(cyclopentadienyl)magnesium", "H₂O, water", "InMe₃, trimethylindium (TMIn)", "CH₄, methane"], "series": [{"series": "on α-cristobalite SiO₂(101) with 4.9 single silanols per nm²: first MgCp₂ binds at O–H and loses Cp as CpH; then H₂O replaces the grafted group's Cp with OH, releasing CpH; and in this step MMe₃ binds at the grafted group's O–H and loses Me as CH₄", "what_changes": "the central atom M", "here": "In"}, {"series": "on α-cristobalite SiO₂(101) with 4.9 single silanols per nm², at a grafted M–OH: InMe₃ binds at O–H and loses Me as CH₄", "what_changes": "the hydroxide or amide that is grafted beneath", "here": "Mg(OH)"}], "method": {"slab": "The slab was cut from the bulk crystal, with two sheets of tetrahedra. Its lowest layers are held at the bulk's places, and their cut bonds are capped with H. Its top was annealed with the learned potential PET-MAD-S 1.6, and r²SCAN+rVV10 then chose among several forms. The cell has r²SCAN+rVV10's own lattice constants. For this record DFT relaxed all but the 40 held atoms of the slab's 114 (MgSi₃₂H₁₆O₆₅), in a periodic cell of 12.86 by 12.86 Å at 99° (1.63 nm²) that is 27.5 Å high. Any DFT that went into making the slab beforehand, as for its lattice constants, was done in our DFT code, another plane-wave PAW code.", "dft": "Plane-wave PAW DFT in VASP 6.6.1, with a cutoff of 500 eV, the Γ point alone, Gaussian smearing of 0.01 eV and a dipole correction. Each gas is one molecule in a box, at the same cutoff. The PAW datasets are VASP's C_GW_new, H_GW, In_d, Mg, O_GW_new and Si, whose projectors are applied in real space on slabs. Structures were converged on r²SCAN+rVV10's own forces, to 0.03 eV/Å unless a doubt says otherwise, by our optimiser, in which a learned potential only chooses the next point. Each energy is then a single point from a fresh start, with its total moment held at a whole number. Where a closed shell on a slab had orbitals that polarise easily, or a narrow gap, a start with opposed moments was tried too, and a triplet if that won, if the gap was narrow or, in r²SCAN+rVV10, if one atom had filled and empty levels close together. A molecule with a small gap was tried at other total moments. Other methods began from r²SCAN+rVV10's moments, and on a slab kept an open shell's total. The lowest state is given, and that search can miss a lower one. The values in HSE06-D3(BJ), rev-vdW-DF2 and RPBE are such single points on r²SCAN+rVV10's structures, and not those methods' own minima or saddles. RPBE has no dispersion term, so can put a state that dispersion binds, as it does a large adsorbed molecule, far too high. Short launches in RPBE start each run, seed its spins, and print the charges of r²SCAN+rVV10's orbitals, which they then hold still. Their energies and forces, of which VASP can warn, aren't used.", "search": "Paths were searched with the potential PET-MAD (PET-MAD-S 1.6, learned from r²SCAN without spin), with D3(BJ) added. From 2 choices of reacting atoms it relaxed 274 poses with the bonds half made, tried to climb from 35 of them to saddles, and drove the bonds from 20 other starts, and found 52 paths, repeats included. A second learned potential made 163 further searches for saddles and relaxed 200 poses of the adsorbed gas. The path that is given began as the second potential's proposal. 7 of the lowest paths were then tried in DFT. The record gives one that runs downhill from the gas if there is one, and otherwise the lowest, preferring those without side reactions. Each saddle has a negative curvature in DFT, and was followed down on both sides. A lower path, or another reaction altogether, may exist. Any barrier between the gas and the path's start wasn't searched for in DFT.", "zero_point_terms": "They are harmonic, from the vibrations of 16 atoms at and around the reacting bonds, with all the others held. Each is for r²SCAN+rVV10's own states, and needn't suit a method whose value is between others. DFT's are from central differences of 0.03 Å, which soften the turning of an X–H, so that a free H₂'s or HF's reads up to about 200i cm⁻¹. "}, "known_errors": ["This sort of step missed our check against measurements. Against 4 measured apparent activation energies, of silanes with silica's OH and of water with Al–CH₃, with zero-point terms added, r²SCAN+rVV10 was off by 0.27 eV on average (31% of their mean size), and too low in 2. On the same structures the error was 0.26 eV (30%) in HSE06-D3(BJ), 0.28 eV (33%) in rev-vdW-DF2, 0.48 eV (56%) in RPBE. Of 5 differences over 0.3 eV between those cases, r²SCAN+rVV10 had the right sign in 3, and was off by 0.45 eV (55%) on average. One reference was measured in supercritical CO₂, and one is our slope through two measured rates. No barrier of a metal precursor, or on a nitride, was checked. As a rough test of energies, one molecule's ligand exchanges in r²SCAN+rVV10 released this share of a whole cycle's measured heat, which includes the film's condensation: 72% for Al₂O₃. These checks, and any counts of repeated searches, are from calculations in our DFT code, another code. On our DFT code's structures for 81 cases, VASP's barriers and energies differed from that code's by a mean 0.016 eV in r²SCAN+rVV10 (1.4% of their mean size), by 0.009 eV or less in HSE06-D3(BJ) and RPBE (under 1%), and by 0.031 eV in rev-vdW-DF2 (3%). In the 38 quickest of 64 cases that were repeated whole, r²SCAN+rVV10's values differed by a median 0.013 eV (1%). But three of those searches ended with another path or site, and had values up to fourfold, or 1.5 eV, apart.", "In 97 random steps of this kind, searched with one potential, a second search with twice the tries found a path more than 0.1 eV lower, or one with no barrier, in 16, where barriers averaged 0.9 eV. Three slower ones hadn't ended, and neither search can find a mechanism that wasn't among its routes.", "In our DFT code, a finer k-mesh moved barriers and reaction energies by under 0.01 eV on average (under 1%), and by 0.17 eV at most.", "Energies are electronic ones, extrapolated to no smearing, with no zero-point, thermal or entropy terms and no spin–orbit coupling. They hold for this slab and coverage, and the slab's size wasn't varied for this case."], "doubts": ["Some of these results are doubtful; see the notes after them."], "reacting_bonds": {"site_and_mechanism": "at an OH bonded to one Mg, with that group's own hydrogen", "bonds_to_form": ["H114–C120", "In115–O113"], "bonds_to_break": ["O113–H114", "In115–C120"]}, "outcome": "One saddle was found on the path.", "values": [{"quantity": "barrier", "definition": "The energy of the saddle less that of the path's start.", "eV": {"r²SCAN+rVV10": 0.3, "HSE06-D3(BJ)": 0.41, "rev-vdW-DF2": 0.3, "RPBE": 0.33}, "agreement": "The slab's 3 methods with dispersion span 0.11 eV, or 37% of r²SCAN+rVV10's value.", "zero_point_term_to_add_eV": {"r²SCAN+rVV10": -0.12}}, {"quantity": "saddle's energy from the gas"}, {"quantity": "reverse barrier", "definition": "The energy of the saddle less that of the path's end.", "eV": {"r²SCAN+rVV10": 1.52, "HSE06-D3(BJ)": 1.53, "rev-vdW-DF2": 1.51, "RPBE": 1.75}, "agreement": "The slab's 3 methods with dispersion span 0.02 eV, or 1% of r²SCAN+rVV10's value.", "zero_point_term_to_add_eV": {"r²SCAN+rVV10": -0.1}}, {"quantity": "adsorption energy"}, {"quantity": "reaction energy"}, {"quantity": "reaction energy before anything leaves"}, {"quantity": "desorption energy of what leaves", "definition": "The energy of the products apart less that of the path's end. It includes the surface's relaxation afterwards, and no barrier to it was searched for.", "eV": {"r²SCAN+rVV10": 0.11, "HSE06-D3(BJ)": 0.1, "rev-vdW-DF2": 0.07, "RPBE": -0.08}, "agreement": "The slab's 3 methods with dispersion agree on the sign, and span 0.04 eV, or 36% of r²SCAN+rVV10's value. RPBE, without dispersion, has the opposite sign to r²SCAN+rVV10.", "zero_point_term_to_add_eV": {"r²SCAN+rVV10": -0.02}}], "rate_constants": {"about": "log₁₀ of rates in s⁻¹ over one saddle at one site, by harmonic transition-state theory. Each takes its method's energies, and r²SCAN+rVV10's quantum vibrations of the atoms that the zero-point terms cover, with those under 50 cm⁻¹ raised to that. The spread is that of the methods with dispersion. It isn't the whole error, since tunnelling, other paths, anharmonic motion and the other atoms' entropy are left out. None is given where a barrier is too low for the theory, or from a molecule that the method binds by under 3kT. They haven't been checked against measurements, and aren't rates of growth or etching.", "tables": [{"of": "From the path's start over the saddle. The molecule can desorb instead, so this doesn't rank gases by how readily they react.", "rates": [{"celsius": 100, "log10_per_second": {"r²SCAN+rVV10": 10.5, "HSE06-D3(BJ)": 9.0, "rev-vdW-DF2": 10.5, "RPBE": 10.0}, "spread_in_decades": 1.5}, {"celsius": 200, "log10_per_second": {"r²SCAN+rVV10": 11.0, "HSE06-D3(BJ)": 9.9, "rev-vdW-DF2": 11.0, "RPBE": null}, "spread_in_decades": 1.1}, {"celsius": 300, "log10_per_second": {"r²SCAN+rVV10": 11.4, "HSE06-D3(BJ)": 10.4, "rev-vdW-DF2": 11.4, "RPBE": null}, "spread_in_decades": 1.0}, {"celsius": 400, "log10_per_second": {"r²SCAN+rVV10": 11.6, "HSE06-D3(BJ)": 10.8, "rev-vdW-DF2": 11.6, "RPBE": null}, "spread_in_decades": 0.8}]}]}, "notes": ["HSE06-D3(BJ)'s exact exchange is on VASP's coarser grid (PRECFOCK = Fast). "], "states": {"about": "All of these are r²SCAN+rVV10's, unless a key names another method. An atom's number is its place in the cell, and a bonded neighbour is any atom within about 1.3 times the sum of the covalent radii, which at a saddle can be a mere contact. Energies count from the surface before the step, with any arriving gas far away. An imaginary wavenumber is from DFT's curvature along a direction that the optimiser's model gave, so its size is roughly a lower limit. Stiff vibrations are the harmonic ones above 1300 cm⁻¹, of the atoms around the reacting bonds alone. A slab's gap and edges are those of the whole thin slab at its k-points, surface states and underside included, so they aren't the material's own. Where a molecule has no bound empty level, its LUMO is a state of its box. The dipole is the whole cell's, and is positive where its positive end is on top. Bader's charges are from VASP's smooth valence density, in basins that critic2 found, and in tests lay up to 0.23 e from those of our DFT code (about 6% of Si's, and 10% of H's). ", "in_order": [{"state": "the surface before the step", "is": "a minimum", "lengths_Å": {"O113–H114": 0.96}, "stiff_vibrations_per_cm": [3832], "bonded_neighbours_Å": {"O113": "H114 0.96, H109 0.99, Mg112 1.99", "H114": "O113 0.96"}, "bader_charges_e": {"O113": -1.35, "H114": 0.68}, "gap_eV": {"r²SCAN+rVV10": 5.73, "HSE06-D3(BJ)": 6.62}, "band_edges_from_the_vacuum_eV": {"r²SCAN+rVV10": {"highest_filled": -7.02, "lowest_empty": -1.3}, "HSE06-D3(BJ)": {"highest_filled": -7.9, "lowest_empty": -1.29}}, "dipole_e_Å": 0.34}, {"state": "the arriving gas", "is": "a molecule of InC₃H₉", "lengths_Å": {"In115–C120": 2.17}, "bonded_neighbours_Å": {"In115": "C116 2.17, C120 2.17, C124 2.17", "C120": "H121 1.09, H122 1.09, H123 1.09, In115 2.17"}, "bader_charges_e": {"In115": 1.19, "C120": -0.28}, "homo_lumo_gap_eV": {"r²SCAN+rVV10": 4.72, "HSE06-D3(BJ)": 5.37}}, {"state": "the path's start", "is": "a minimum", "energy_eV": -1.15, "lengths_Å": {"H114–C120": 2.23, "In115–O113": 3.86, "O113–H114": 0.97, "In115–C120": 2.21}, "bonded_neighbours_Å": {"O113": "H114 0.97, H109 0.98, Mg112 1.97", "H114": "O113 0.97", "In115": "C116 2.18, C124 2.19, C120 2.21, O105 2.30", "C120": "H123 1.09, H122 1.10, H121 1.10, In115 2.21"}, "bader_charges_e": {"O113": -1.43, "H114": 0.72, "In115": 1.29, "C120": -0.3, "sum over the atoms from the gas": -0.03}, "gap_eV": {"r²SCAN+rVV10": 4.47, "HSE06-D3(BJ)": 5.13}, "dipole_e_Å": 0.14, "other_bonds_since_the_reactants": "O105–In115 formed"}, {"state": "the saddle", "is": "a saddle", "energy_eV": -0.86, "lengths_Å": {"H114–C120": 1.41, "In115–O113": 3.12, "O113–H114": 1.23, "In115–C120": 2.41}, "angles_deg": {"O113–H114–C120": 168, "In115–C120–H114": 71, "H114–O113–In115": 42, "C120–In115–O113": 55}, "imaginary_wavenumber_per_cm": 933, "bonded_neighbours_Å": {"O113": "H109 0.96, H114 1.23, Mg112 1.91", "H114": "O113 1.23", "In115": "C124 2.16, C116 2.16, C120 2.41, O105 2.20", "C120": "H121 1.09, H122 1.10, H123 1.10, In115 2.41"}, "bader_charges_e": {"O113": -1.33, "H114": 0.47, "In115": 1.37, "C120": -0.29}, "gap_eV": {"r²SCAN+rVV10": 5.02, "HSE06-D3(BJ)": 5.73}, "dipole_e_Å": 0.37, "other_bonds_since_the_reactants": "O104–Mg112 and O105–In115 formed"}, {"state": "the path's end", "is": "a minimum", "energy_eV": -2.37, "lengths_Å": {"H114–C120": 1.09, "In115–O113": 2.18, "O113–H114": 2.89, "In115–C120": 3.44}, "bonded_neighbours_Å": {"O113": "H109 0.96, Mg112 1.92, In115 2.18", "H114": "C120 1.09", "In115": "C116 2.15, C124 2.15, O113 2.18, O105 2.24", "C120": "H122 1.09, H123 1.09, H114 1.09, H121 1.09"}, "bader_charges_e": {"O113": -1.42, "H114": 0.03, "In115": 1.42, "C120": -0.01}, "gap_eV": {"r²SCAN+rVV10": 4.97, "HSE06-D3(BJ)": 5.67}, "dipole_e_Å": 0.3, "other_bonds_since_the_reactants": "O104–Mg112 and O105–In115 formed"}, {"state": "the surface after the step", "is": "a minimum", "lengths_Å": {"In115–O113": 2.18}, "bonded_neighbours_Å": {"O113": "H109 0.96, Mg112 1.92, In115 2.18", "In115": "C116 2.15, C124 2.15, O113 2.18, O105 2.23"}, "bader_charges_e": {"O113": -1.39, "In115": 1.41}, "gap_eV": {"r²SCAN+rVV10": 4.97, "HSE06-D3(BJ)": 5.67}, "band_edges_from_the_vacuum_eV": {"r²SCAN+rVV10": {"highest_filled": -6.36, "lowest_empty": -1.39}, "HSE06-D3(BJ)": {"highest_filled": -6.91, "lowest_empty": -1.24}}, "dipole_e_Å": 0.24, "other_bonds_since_the_reactants": "O104–Mg112 and O105–In115 formed"}, {"state": "the leaving gas", "is": "a molecule of CH₄", "lengths_Å": {"H114–C120": 1.09}, "bonded_neighbours_Å": {"H114": "C120 1.09", "C120": "H123 1.09, H121 1.09, H114 1.09, H122 1.09"}, "bader_charges_e": {"H114": 0.0, "C120": 0.05}, "homo_lumo_gap_eV": {"r²SCAN+rVV10": 9.67, "HSE06-D3(BJ)": 10.15}}]}, "structures": {"about": "Positions in Å of the reacting groups and the atoms that hold them, with the vacuum along +z. The slab is periodic in its plane, so two bonded atoms may be printed a cell apart. The minima and saddles are r²SCAN+rVV10's.", "the path's start": "O105 1.35 14.66 14.19; H109 4.22 12.33 15.60; Mg112 2.14 12.92 14.33; O113 3.41 12.83 15.83; H114 3.60 13.56 16.44; In115 0.73 15.58 16.20; C116 0.24 17.63 15.63; H117 1.06 18.28 15.93; H118 -0.67 18.00 16.12; H119 0.13 17.74 14.55; C120 2.66 15.42 17.25; H121 3.50 15.53 16.55; H122 2.78 14.51 17.85; H123 2.75 16.25 17.95; C124 -0.75 14.02 16.63; H125 -1.78 14.39 16.57; H126 -0.63 13.17 15.94; H127 -0.62 13.62 17.64", "the saddle": "O105 1.39 14.56 14.13; H109 3.41 12.79 16.78; Mg112 2.40 12.85 14.39; O113 2.84 13.28 16.20; H114 2.52 14.35 16.71; In115 0.50 15.34 15.99; C116 0.23 17.45 15.63; H117 1.12 17.97 15.99; H118 -0.63 17.86 16.17; H119 0.12 17.67 14.56; C120 2.45 15.59 17.38; H121 3.03 16.35 16.85; H122 3.12 15.12 18.11; H123 1.72 16.11 18.02; C124 -0.64 13.61 16.60; H125 -1.70 13.85 16.77; H126 -0.55 12.84 15.83; H127 -0.23 13.21 17.53", "the path's end": "O105 1.39 14.57 14.12; H109 3.62 13.39 16.69; Mg112 2.44 12.84 14.40; O113 2.86 13.56 16.13; H114 2.63 14.27 18.93; In115 1.86 15.48 16.11; C116 3.37 16.98 15.84; H117 4.20 16.56 15.26; H118 3.75 17.33 16.81; H119 2.96 17.83 15.30; C120 3.22 15.13 19.25; H121 4.06 15.28 18.59; H122 3.58 14.95 20.27; H123 2.59 16.02 19.25; C124 -0.07 15.15 17.00; H125 -0.82 15.80 16.54; H126 -0.35 14.11 16.82; H127 -0.07 15.33 18.07"}, "notes_on_the_results": {"doubts": ["The search met a form of the surface 0.41 eV below the one that it began from, and energies count from the lower. A state that doesn't share that form may be too high by about as much."]}, "run_times": ["search for the lowest product with the learned potential PET-MAD and D3(BJ), 3 runs (125 to 133 atoms): 596 to 857 s each on 16 vCPUs (AMD EPYC).", "first guesses at the step's saddles with the learned potential PET-MAD and D3(BJ), 3 runs (125 to 133 atoms): 526 to 649 s each on 16 vCPUs (AMD EPYC).", "relaxations with a learned potential, and not DFT, 4 runs (114 to 127 atoms): 24 to 51 s each on one shared H100.", "checks of the proposed structures with the learned potential PET-MAD and D3(BJ), 4 runs (125 to 133 atoms): 57 to 316 s each on 8 vCPUs (AMD EPYC, Intel Xeon).", "r²SCAN+rVV10 relaxation in VASP, with the learned potential PET-MAD choosing the steps (112 atoms): 765 s on 16 vCPUs (AMD EPYC).", "r²SCAN+rVV10 single point in VASP, after a rough start in RPBE, 24 runs (112 to 127 atoms): 220 to 919 s each on 32 vCPUs (AMD EPYC, Intel Xeon).", "r²SCAN+rVV10 relaxation of a molecule in VASP, with the learned potential PET-MAD choosing the steps, 6 runs (3 to 21 atoms): 88 to 1,974 s each on 8 vCPUs (AMD EPYC, Intel Xeon).", "r²SCAN+rVV10 single point of a molecule in VASP, after a rough start in RPBE, 5 runs (3 to 21 atoms): 86 to 213 s each on 8 vCPUs (AMD EPYC, Intel Xeon).", "r²SCAN+rVV10 relaxation in VASP, with the learned potential PET-MAD choosing the steps, 20 runs (114 to 127 atoms): 314 to 6,044 s each on 32 vCPUs (AMD EPYC, Intel Xeon).", "search for the step's paths with the learned potential PET-MAD and D3(BJ) (127 atoms): 6,065 s on 16 vCPUs (AMD EPYC).", "searches for saddles and their ends with a learned potential, and not DFT, 3 runs (127 atoms): 19 to 99 s each on one shared H100.", "turning groups about their bonds, with no energies: 3 s on 4 vCPUs (Intel Xeon).", "r²SCAN+rVV10 search for saddles and their ends in VASP, with the learned potential PET-MAD choosing the steps (127 atoms): 7,188 s on 32 vCPUs (Intel Xeon).", "rev-vdW-DF2 single point of a molecule in VASP, after a rough start in RPBE, 2 runs (5 to 13 atoms): 39 to 94 s each on 8 vCPUs (Intel Xeon).", "RPBE single point of a molecule in VASP, after a rough start in RPBE, 2 runs (5 to 13 atoms): 21 to 39 s each on 8 vCPUs (AMD EPYC, Intel Xeon).", "HSE06-D3(BJ) single point of a molecule in VASP, after a rough start in RPBE, 2 runs (5 to 13 atoms): 26 to 58 s each on 8 vCPUs (Intel Xeon).", "rev-vdW-DF2 single point in VASP, after a rough start in RPBE, 5 runs (114 to 127 atoms): 222 to 346 s each on 16 vCPUs (AMD EPYC, Intel Xeon).", "RPBE single point in VASP, after a rough start in RPBE, 5 runs (114 to 127 atoms): 209 to 304 s each on 16 vCPUs (AMD EPYC, Intel Xeon).", "HSE06-D3(BJ) single point in VASP, after a rough start in RPBE, 5 runs (114 to 127 atoms): 387 to 562 s each on 32 vCPUs (AMD EPYC, Intel Xeon).", "r²SCAN+rVV10 force constants by finite differences in VASP, 5 runs (114 to 127 atoms): 1,770 to 13,733 s each on 32 vCPUs (AMD EPYC, Intel Xeon).", "r²SCAN+rVV10 force constants by finite differences in VASP, 2 runs (5 to 13 atoms): 749 to 3,836 s each on 8 vCPUs (Intel Xeon)."]}